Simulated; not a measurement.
{"formula": "Zn3GaAlSe6", "space_group": "R3", "property": "relaxed structure and formation energy", "method": {"name": "r²SCAN", "program": "dft", "known_error": "On compounds other than oxides and halides in our tests, it missed measured formation enthalpies by 0.06 eV per atom and volumes by 1.6% on average. Its competing phases and elements may have used one too. Put on one zero, their energies agreed within 0.13 meV per atom in nine of ten, but about one magnetic run in fifty ended in another state."}, "notes": ["A learned potential took the relaxation's first steps, and DFT finished it. No distortion of lower symmetry was looked for, except any that an order of spins or orbitals brings, so the crystal may be unstable against one.", "The hull is built from a list of measured and predicted phases of these elements, in the same method. Most of those were relaxed by a learned potential and then loosely by DFT, which in a few left the potential's cell as it was.", "A label such as Se1 counts that element's sites, in the structure's order.", "Our list of phases has no other structure of this formula, so none was compared.", "The gap in r²SCAN is typically 20 to 30% too narrow, by our tests."], "values": {"formation_energy_eV_per_atom": -0.848, "energy_above_hull_meV_per_atom": 22, "cohesive_energy_eV_per_atom": 3.21, "band_gap_eV": 2.1, "gap_is_direct": false, "least_direct_gap_eV": 2.11, "density_g_per_cm3": 4.83, "volume_Å3_per_atom": 23.95, "magnetic_order": "none", "dimensions_of_bonding": 3, "is_polar": true, "nearest_neighbours_Å": {"Zn–Se": 2.37, "Al–Se": 2.41, "Ga–Se": 2.42}, "neighbours": {"Zn": "4 Se at 2.37 to 2.52 Å [ZnSe₄ tetrahedron, angles 105 to 119°]", "Ga": "4 Se (3 at 2.42 and 1 at 2.44 Å) [GaSe₄ tetrahedron]", "Al": "4 Se (3 at 2.41 and 1 at 2.43 Å) [AlSe₄ tetrahedron]", "Se1": "1 Ga at 2.44 Å and 3 Zn at 2.48 Å", "Se2": "1 Al at 2.43 Å and 3 Zn at 2.52 Å", "Se3": "3 Zn at 2.37 Å", "Se4": "1 Al at 2.41 Å, 1 Ga at 2.42 Å and 1 Zn at 2.46 Å"}, "shortest_distances_of_other_pairs_Å": {"Zn–Zn": 3.72, "Zn–Ga": 3.84, "Ga–Al": 3.97, "Zn–Al": 3.99}, "lowest_mixture_of_other_formulas": [{"formula": "ZnSe", "space_group": "F-43m", "share_of_atoms": 0.364, "formation_energy_eV_per_atom": -0.851, "structure_is_from": "the Materials Project"}, {"formula": "ZnAl2Se4", "space_group": "I-4", "share_of_atoms": 0.318, "formation_energy_eV_per_atom": -0.991, "structure_is_from": "the Materials Project"}, {"formula": "ZnGa2Se4", "space_group": "I-4", "share_of_atoms": 0.318, "formation_energy_eV_per_atom": -0.772, "structure_is_from": "the Materials Project"}], "energy_above_that_mixture_meV_per_atom": 22}, "structure": {"cell": {"a": 6.867, "c": 19.354}, "sites": [["Zn", "9b", 0.0057, 0.3154, 0], ["Ga", "3a", 0, 0, 0.1647], ["Al", "3a", 0, 0, 0.5006], ["Se", "3a", 0, 0, 0.2907], ["Se", "3a", 0, 0, 0.6261], ["Se", "3a", 0, 0, 0.9478], ["Se", "9b", 0.0005, 0.3363, 0.127]], "relaxed_in": "r²SCAN", "before_relaxation": {"source": "a calculated one, made by putting other elements into a structure from the Materials Project or the Crystallography Open Database and relaxing it with the learned potential PET-OMat", "space_group": "R3", "cell": {"a": 6.957, "c": 19.551}, "sites": [["Zn", "9b", 0.0059, 0.3136, 0], ["Ga", "3a", 0, 0, 0.1651], ["Al", "3a", 0, 0, 0.5008], ["Se", "3a", 0, 0, 0.2914], ["Se", "3a", 0, 0, 0.6262], ["Se", "3a", 0, 0, 0.9465], ["Se", "9b", 0.0014, 0.3373, 0.1273]]}}, "notes_on_the_results": {"notes": ["Through its 4 Se, Zn shares corners with 6 Zn (Zn–Se–Zn 103 to 111°), 2 Ga and 2 Al. Through its 4 Se, Ga shares corners with 6 Zn and 3 Al. Through its 4 Se, Al shares corners with 6 Zn and 3 Ga.", "The formation energy is relative to hcp Zn, α-Ga, fcc Al and trigonal Se.", "No moments survive from a start with parallel spins.", "The band gap is indirect, from a point near k = (0.02, 0.11, 0) to Γ. At their nearest, the two edges' k-points lie 0.13 Å⁻¹ apart. The least direct gap lies at Γ. Here k is in the reciprocal axes of the conventional cell."]}, "run_times": {"relaxation_and_ground_state": ["The learned potential PET-MAD, first guess at the structure, which DFT may not use (11 atoms): 7 s on 4 vCPUs (AMD EPYC).", "r²SCAN single point, 2 runs (11 atoms): 23 s (50 k-points, spin-polarised) and 34 s (196 k-points) on 4 vCPUs (AMD EPYC).", "r²SCAN relaxation (11 atoms, 50 k-points, 5 steps): 23 s on 4 vCPUs (AMD EPYC).", "r²SCAN single point with band energies, 4 runs (11 atoms, 50 k-points): from 14 s (bands at 3 k-points) to 21 s (bands at 40 k-points) on 4 vCPUs (AMD EPYC), summing to 71 s.", "Together these used 11 vCPU-minutes."]}}